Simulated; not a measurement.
{"formula": "AgSbTe2", "space_group": "R-3m", "property": "surface energy and work function", "of": {"face": "(1 0 -1 4)", "termination": "AgSbTe2, with AgSbTe2 at 3.03 Å beneath it as cut"}, "method": {"name": "r²SCAN+rVV10 on a slab", "program": "dft", "known_error": "In our r²SCAN tests, work functions were 0.2 eV too low on average and up to 0.7 (37 faces of 16 crystals), and five elements' mean surface energies within 21% of measurement; compounds' are untested."}, "notes": ["The surface stress is rough: in our test on one face of a metal, it went from 0.8 to 1.9 N/m with the mesh and the thickness.", "The cut breaks 5.4 Ag–Te (2.98 Å) and 5.4 Sb–Te (3.08 Å) bonds per nm², for the two new faces together.", "The slab is bare and stoichiometric. A learned potential (PET-OMat) chose its cut and starting positions, from which r²SCAN+rVV10 relaxed it. A reconstruction may have been missed, and no other thickness was tried.", "The values leave out spin–orbit coupling.", "The remaining notes are on the crystal's structure and ground state.", "r²SCAN+rVV10 puts Cu's and Ag's filled d levels too high, so such a compound's gap is typically 0.6 to 1.1 eV too narrow, and can close."], "values": {"surface_energy_J_per_m2": 0.4, "work_function_eV": 4.38, "tensile_surface_stress_averaged_over_directions_N_per_m": 0.3, "outer_atoms_move_out_from_slab_middle_A": {"Te": -0.04, "Ag": -0.12, "Sb": -0.03}}, "structure": {"cell": {"a": 4.314, "c": 20.698}, "sites": [["Ag", "3a", 0, 0, 0], ["Sb", "3b", 0, 0, 0.5], ["Te", "6c", 0, 0, 0.2541]], "relaxed_in": "r²SCAN+rVV10", "starting_structure": "a calculated one from the Materials Project", "slab": {"atoms": 20, "thickness_A": 15.1, "surface_cell": {"a": 4.31, "b": 8.51, "gamma": 90.0}}}, "ground_state": {"method": "r²SCAN+rVV10", "program": "dft", "energy_above_hull_meV_per_atom": 11, "magnetic_order": "none"}, "run_times": {"this_property": ["The learned potential PET-OMat, first guess at the structure, which DFT may not use (4 atoms): 11 s on 4 vCPUs (AMD EPYC).", "The learned potential PET-OMat, screening and relaxations of candidate slabs, 3 runs (at most 112 atoms): from 28 s (1 face) to 2.7 min (13 faces) on 16 vCPUs, summing to 4.4 min.", "r²SCAN+rVV10 relaxation in a fixed cell, 4 runs (cell with vacuum): from 24 s (16 atoms, 45 k-points, 7 steps) to 84 s (32 atoms, 25 k-points, 9 steps) on 16 vCPUs (AMD EPYC), summing to 3.3 min.", "r²SCAN+rVV10 single point, 7 runs: from 27 s (20 atoms, 91 k-points, cell with vacuum) to 76 s (32 atoms, 56 k-points, cell with vacuum) on 16 vCPUs (AMD EPYC), summing to 5.1 min.", "r²SCAN+rVV10 single point (4 atoms, 2,002 k-points): 60 s on 4 vCPUs (AMD EPYC).", "r²SCAN+rVV10 single point with band energies, 2 runs (cell with vacuum): 35 s (16 atoms, 104 k-points, bands at 26 k-points) and 76 s (32 atoms, 52 k-points, bands at 21 k-points) on 16 vCPUs (AMD EPYC).", "Together these used 4.0 vCPU-hours.", "These runs were for 4 cuts of its faces together."]}}